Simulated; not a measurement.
{"formula": "MgCoRhAl", "space_group": "F-43m", "property": "relaxed structure and formation energy", "method": {"name": "r²SCAN", "program": "dft", "known_error": "On magnetic metals in our tests, it missed measured formation enthalpies by 0.08 eV per atom and volumes by 2% on average. Its competing phases and elements may have used any of our builds. Put on one zero, their energies agreed within 0.13 meV per atom in nine of ten, but about one magnetic run in fifty ended in another state."}, "notes": ["A learned potential took the relaxation's first steps, and DFT finished it. No distortion of lower symmetry was looked for, except any that an order of spins or orbitals brings, so the crystal may be unstable against one.", "The hull is built from a list of measured and predicted phases of these elements, in the same method. Most of those were relaxed by a learned potential and then loosely by DFT, which in a few left the potential's cell as it was.", "In our tests the cohesive energies of 22 transition metals missed by 0.4 eV per atom on average, and a compound carries its elements' errors in proportion.", "The states at the Fermi level are averaged over about 0.1 eV.", "Our list of phases has no other structure of this formula, so none was compared.", "r²SCAN puts the magnetic metals Cr, Fe and Co too low in energy beside many of their compounds, so one that has been made can seem unstable, most of all where that element is among its competing phases. In our tests, the formation energies of CoSb, Co₂P, Zr₂Co, HfCo₂, FeGe, FeSi and Cr₃Si lay about 0.1 to 0.2 eV per atom above measured ones, but those of Pt's alloys with Cr or Fe (CrPt₃, FePt, FePt₃ and Fe₃Pt) lay about as far below.", "r²SCAN can give a metal moments that are too large, or that the real one lacks, and can choose the wrong order."], "values": {"formation_energy_eV_per_atom": -0.504, "energy_above_hull_meV_per_atom": 106, "cohesive_energy_eV_per_atom": 4.37, "band_gap_eV": 0.0, "states_at_fermi_level_per_eV_per_atom": 0.27, "unenhanced_sommerfeld_coefficient_mJ_per_K2_per_mol_of_atoms": 0.63, "density_g_per_cm3": 6.62, "volume_Å3_per_atom": 13.37, "magnetic_order": "antiferromagnetic", "kind_of_order_is_decided_in_this_method": true, "net_moment_μB_per_formula_unit": 0.0, "dimensions_of_bonding": 3, "is_polar": false, "nearest_neighbours_Å": {"Co–Al": 2.59, "Mg–Co": 2.59, "Mg–Rh": 2.59}, "neighbours": {"Mg": "4 Co at 2.59 Å, 4 Rh at 2.59 Å and 6 Al at 2.99 Å", "Co": "4 Mg at 2.59 Å, 4 Al at 2.59 Å and 6 Rh at 2.99 Å", "Rh": "4 Mg at 2.59 Å, 4 Al at 2.59 Å and 6 Co at 2.99 Å", "Al": "4 Co at 2.59 Å, 4 Rh at 2.59 Å and 6 Mg at 2.99 Å"}, "lowest_mixture_of_other_formulas": [{"formula": "MgRh6Al5", "space_group": "Immm", "share_of_atoms": 0.432, "formation_energy_eV_per_atom": -1.107, "structure_is_from": "Alexandria"}, {"formula": "Mg44Rh7", "space_group": "F-43m", "share_of_atoms": 0.248, "formation_energy_eV_per_atom": -0.228, "structure_is_from": "the Materials Project"}, {"formula": "Co", "share_of_atoms": 0.18}, {"formula": "CoAl", "space_group": "Pm-3m", "share_of_atoms": 0.14, "formation_energy_eV_per_atom": -0.537, "structure_is_from": "the Materials Project"}], "energy_above_that_mixture_meV_per_atom": 106}, "structure": {"cell": {"a": 5.981}, "sites": [["Mg", "4a", 0, 0, 0], ["Co", "4c", 0.25, 0.25, 0.25], ["Rh", "4d", 0.75, 0.75, 0.75], ["Al", "4b", 0.5, 0.5, 0.5]], "relaxed_in": "r²SCAN", "before_relaxation": {"source": "a calculated one from the Open Quantum Materials Database", "space_group": "F-43m", "cell": {"a": 5.991}, "sites": [["Mg", "4a", 0, 0, 0], ["Co", "4c", 0.25, 0.25, 0.25], ["Rh", "4d", 0.75, 0.75, 0.75], ["Al", "4b", 0.5, 0.5, 0.5]]}}, "notes_on_the_results": {"notes": ["The formation energy is relative to hcp Mg, ferromagnetic fcc Co (lower in r²SCAN than its usual form), fcc Rh and fcc Al.", "Its electrons could fill whole bands, but these overlap the next by at least 1.56 eV."]}, "run_times": {"relaxation_and_ground_state": ["The learned potential PET-OMat, first guess at the structure, which DFT may not use (4 atoms): 9 s on 4 vCPUs (AMD EPYC).", "r²SCAN single point, 9 runs: from 4 s (4 atoms, 9×9×9 k-mesh, light settings) to 56 s (16 atoms, 216 k-points, spin-polarised, light settings) on 4 vCPUs, summing to 2.5 min.", "r²SCAN relaxation, 2 runs (4 atoms, 9×9×9 k-mesh, spin-polarised, 4 steps): 11 to 13 s each on 4 vCPUs (AMD EPYC).", "r²SCAN relaxation, 4 runs (spin-polarised): from 9 s (8 atoms, 392 k-points, 5 steps) to 15 s (8 atoms, 864 k-points, 4 steps) on 16 vCPUs (AMD EPYC), summing to 47 s.", "r²SCAN single point (8 atoms, 432 k-points, spin-polarised, light settings): 2.2 min on 4 vCPUs (AMD EPYC).", "r²SCAN single point with band energies (8 atoms, 864 k-points, bands at 213 k-points, spin-polarised): 17 s on 16 vCPUs (AMD EPYC).", "Together these used 38 vCPU-minutes."]}}